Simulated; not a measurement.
{"formula": "Sr2Pd15Bi2", "space_group": "R-3m", "property": "relaxed structure and formation energy", "method": {"name": "r²SCAN", "program": "dft", "known_error": "On alloys and other crystals with few anions or none in our tests, it missed measured formation enthalpies by 0.05 eV per atom and volumes by 1.5% on average. Its competing phases and elements may have used any of our builds. Put on one zero, their energies agreed within 0.13 meV per atom in nine of ten, but about one magnetic run in fifty ended in another state."}, "notes": ["A learned potential took the relaxation's first steps, and DFT finished it. No distortion of lower symmetry was looked for, except any that an order of spins or orbitals brings, so the crystal may be unstable against one.", "The values with spin–orbit coupling rest on a further run, with no atom moved. All the others leave it out. In our tests on four compounds of Pb, formation energies lay 0.12 eV per atom below measured enthalpies on average without the coupling, and 0.03 below with it.", "The hull is built from a list of measured and predicted phases of these elements, in the same method. Most of those were relaxed by a learned potential and then loosely by DFT, which in a few left the potential's cell as it was.", "In our tests the cohesive energies of 22 transition metals missed by 0.4 eV per atom on average, and a compound carries its elements' errors in proportion.", "Without spin–orbit coupling, which lowers free atoms of Tl, Pb, Bi and Po, the cohesive energy is too high.", "The states at the Fermi level are averaged over about 0.1 eV.", "A label such as Pd1 counts that element's sites, in the structure's order.", "The formation energy is relative to fcc Sr (ferromagnetic in r²SCAN, unlike the real metal; the moments lower that metal by about 8 meV per Sr atom), fcc Pd (ferromagnetic in r²SCAN, unlike the real metal; the moments lower that metal by about 10 meV per Pd atom) and rhombohedral Bi.", "Our list of phases has no other structure of this formula, so none was compared."], "structure": {"cell": {"a": 9.354, "c": 13.794}, "sites": [["Sr", "6c", 0, 0, 0.3559], ["Pd", "9d", 0.5, 0, 0.5], ["Pd", "18f", 0.3077, 0, 0], ["Pd", "18h", 0.1644, 0.8356, 0.4882], ["Bi", "6c", 0, 0, 0.1087]], "relaxed_in": "r²SCAN", "before_relaxation": {"source": "a calculated one from the Alexandria database", "space_group": "R-3m", "cell": {"a": 9.448, "c": 13.928}, "sites": [["Sr", "6c", 0, 0, 0.3555], ["Pd", "9d", 0.5, 0, 0.5], ["Pd", "18f", 0.3083, 0, 0], ["Pd", "18h", 0.1646, 0.8354, 0.4885], ["Bi", "6c", 0, 0, 0.1082]]}}, "values": {"formation_energy_eV_per_atom": -0.267, "energy_above_hull_meV_per_atom": 78, "cohesive_energy_eV_per_atom": 3.93, "band_gap_eV": 0.0, "states_at_fermi_level_per_eV_per_atom": 0.96, "unenhanced_sommerfeld_coefficient_mJ_per_K2_per_mol_of_atoms": 2.26, "density_g_per_cm3": 10.44, "volume_Å3_per_atom": 18.34, "magnetic_order": "none", "formation_energy_with_spin_orbit_eV_per_atom": -0.244, "band_gap_with_spin_orbit_eV": 0.0, "states_at_fermi_level_with_spin_orbit_per_eV_per_atom": 0.96, "dimensions_of_bonding": 3, "is_polar": false, "nearest_neighbours_Å": {"Pd–Pd": 2.68, "Pd–Bi": 2.82, "Sr–Pd": 3.23}, "neighbours": {"Sr": "18 Pd at 3.23 to 3.76 Å, 1 Bi at 3.41 Å and 1 Sr at 3.98 Å", "Pd1": "8 Pd at 2.72 Å, 2 Bi at 2.82 Å and 2 Sr at 3.76 Å [icosahedron]", "Pd2": "8 Pd at 2.72 to 2.88 Å, 2 Bi at 3.25 Å and 2 Sr at 3.26 Å", "Pd3": "8 Pd at 2.68 to 2.86 Å, 1 Bi at 2.90 Å and 3 Sr (1 at 3.23, 1 at 3.42 and 1 at 3.67 Å) [distorted icosahedron]", "Bi": "12 Pd (3 at 2.82, 3 at 2.90 and 6 at 3.25 Å), 1 Bi at 3.00 Å and 1 Sr at 3.41 Å"}, "lowest_mixture_of_other_formulas": [{"formula": "Pd5Bi", "space_group": "C2/m", "share_of_atoms": 0.553, "formation_energy_eV_per_atom": -0.195, "structure_is_from": "Alexandria"}, {"formula": "SrPd3", "space_group": "R-3m", "share_of_atoms": 0.386, "formation_energy_eV_per_atom": -0.54, "structure_is_from": "Alexandria"}, {"formula": "Sr2Pd9Bi3", "space_group": "Cmcm", "share_of_atoms": 0.061, "formation_energy_eV_per_atom": -0.481, "structure_is_from": "Alexandria"}], "energy_above_that_mixture_meV_per_atom": 78}, "notes_on_the_results": {"notes": ["No lower state came from starting with parallel or opposed spins."]}, "run_times": {"relaxation_and_ground_state": ["The learned potential PET-MAD, first guess at the structure, which DFT may not use (19 atoms): 19 s on 4 vCPUs (AMD EPYC).", "r²SCAN single point, 2 runs (19 atoms): 14 s (108 k-points, light settings) and 36 s (32 k-points, spin-polarised) on 4 vCPUs (Intel Xeon).", "r²SCAN single point, 9 runs (19 atoms): from 12 s to 74 s (both of those: 108 k-points, spin-polarised, light settings) on 16 vCPUs (Intel Xeon), summing to 3.9 min.", "r²SCAN relaxation (19 atoms, 112 k-points, 6 steps): 23 s on 16 vCPUs (Intel Xeon).", "r²SCAN single point with band energies (19 atoms, 175 k-points, bands at 92 k-points): 42 s on 16 vCPUs (Intel Xeon).", "r²SCAN single point with density of states (19 atoms, 54 k-points, 432-point k-mesh for the density of states): 24 s on 16 vCPUs (Intel Xeon).", "r²SCAN+SOC single point with density of states (19 atoms, 54 k-points, 432-point k-mesh for the density of states): 89 s on 16 vCPUs (Intel Xeon).", "Together these used 1.9 vCPU-hours."]}}